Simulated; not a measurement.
{"material": "bilayer Nb₃SiTe₆", "family": "van der Waals bilayers", "design": {"layer": "Nb3SiTe6"}, "joint": "bilayer Nb₃SiTe₆", "method": "Two layers in vacuum, at 0 K, with their atoms and lattice relaxed in r²SCAN+rVV10 (PAW, 500 eV, and 700 eV for the lattice). They are also pressed up to 1.2 Å closer and relaxed again, and the lower minimum is kept. Stiffnesses are those between the layers' centres of mass, with each plane of atoms free to move as a whole, and that for shear is the mean of two directions. The parted layers keep the joint's lattice. Where a crystal has two unlike gaps that alternate, only one is calculated. Band gaps are found on a k-mesh, where any spin–orbit shift is r²SCAN's, and any shift to HSE06 is interpolated from a mesh that may be coarser. Energies and forces have no spin–orbit coupling or dipole correction. No other stacking, magnetic order or charge-density wave is sought.", "check_against_measurements": {"summary": "Against the shear modes of few-layer graphene, hBN and 18 stacks of chalcogenides, measured by Raman scattering or pump and probe, the mean shear stiffness was 38% off in a change between two of them, and it met the check's bar only without Bi₂Te₃ (Zhao et al., 2014), which had been set aside beforehand. It was too low in every case, and by 26 to 62% in the tellurides, among them MnBi₂Te₄ (Bartram et al., 2022), the only magnet or ternary, and one crystal's softer direction was threefold off (Froehlicher et al., 2017). Against breathing modes the normal stiffness was too low in 17 of 20 crystals, and most of its error is from Bi₂Te₃ and MnBi₂Te₄, whose measurements others contradict. The gap was 0.15 Å wider on average than 26 bulk crystals' (Crystallography Open Database), or 0.08 Å without the four whose outermost atoms are pnictogens. The work of separation missed its bar, and at 0.19 J/m² off in a change did no better than predicting none.", "properties": {"shear stiffness": {"bar": "met", "least_change_taken_as_resolved": "40%"}, "normal stiffness": {"bar": "missed, with an error in a change of 76% on all 20 crystals, against a bar of 28%, and 104% for predicting no change", "least_change_taken_as_resolved": "80%"}, "gap between the layers": {"bar": "missed, with an error in a change of 0.33 Å, against a bar of 0.15, and 0.64 for predicting no change", "least_change_taken_as_resolved": "0.35 Å"}}, "failed": {"work of separation": "an error in a change of 0.19 J/m², against a bar of 0.10 and 0.19 for predicting no change"}}, "start": "The layers began as they lie in a measured crystal, of space group 62 (the Crystallography Open Database's entry 1005010; Li et al., Journal of Alloys and Compounds, 1992). Their gap began at 3.16 Å. Once relaxed, they were pressed 1.2 Å closer and relaxed again, which led to the same energy, within 0.002 J/m².", "spins": "The calculation has no spin polarisation.", "k_mesh": [9, 5], "values": {"normal_stiffness_GPa_per_nm": 62.5, "breathing_mode_per_cm": 27.0, "breathing_mode_share_of_rigid_motion": 1.0, "shear_stiffness_GPa_per_nm": 17.7, "shear_modes_per_cm": [14.3, 14.4], "gap_between_outermost_nuclei_angstrom": 3.277, "nearest_atoms": "Te–Te", "nearest_distance_angstrom": 3.92, "work_of_separation_J_per_m2": 0.367, "rigid_pull_angstrom_and_J_per_m2": [[-0.3605, 0.0596], [-0.1805, 0.0126], [-0.0005, 0.0], [0.1795, 0.0089], [0.3595, 0.0302], [0.5395, 0.0578], [0.7195, 0.0878], [0.8995, 0.1177], [1.0795, 0.1459]], "one_layer_as_it_lies_in_the_joint": {"method": "HSE06 plus r²SCAN's spin–orbit shift; so small a gap may close between the mesh's points", "band_gap_eV": 0.11}, "bilayer": {"method": "HSE06 plus r²SCAN's spin–orbit shift", "band_gap_eV": 0}}, "structure_before_relaxing": {"lattice_angstrom": [[6.353, 0.0, 0.0], [0.0, 11.507, 0.0], [0.0, 0.0, 25.92]], "symbols": ["Nb", "Te", "Te", "Nb", "Si", "Te", "Nb", "Si", "Te", "Te", "Te", "Nb", "Te", "Nb", "Te", "Te", "Te", "Nb", "Te", "Te", "Nb", "Te", "Te", "Si", "Nb", "Te", "Te", "Nb", "Si", "Te", "Te", "Nb", "Nb", "Te", "Te", "Te", "Nb", "Te", "Te", "Te"], "positions_angstrom": [[6.161, 2.167, 9.475], [5.422, 11.487, 7.661], [5.422, 11.487, 11.29], [2.985, 3.587, 9.475], [3.652, 0.858, 9.475], [5.072, 3.97, 7.609], [1.239, 11.123, 9.475], [0.476, 4.895, 9.475], [1.895, 1.784, 7.609], [5.072, 3.97, 11.342], [1.895, 1.784, 11.342], [4.251, 9.608, 9.475], [2.246, 5.773, 7.661], [4.415, 6.138, 9.475], [2.246, 5.773, 11.29], [2.215, 9.413, 11.379], [2.215, 9.413, 7.572], [1.074, 7.652, 9.475], [5.391, 7.848, 11.379], [5.391, 7.848, 7.572], [0.192, 9.34, 16.444], [4.458, 9.723, 14.578], [0.931, 0.02, 18.259], [2.701, 10.649, 16.444], [3.368, 7.92, 16.444], [1.281, 7.537, 18.311], [0.931, 0.02, 14.63], [5.114, 0.384, 16.444], [5.877, 6.612, 16.444], [4.458, 9.723, 18.311], [1.281, 7.537, 14.578], [2.102, 1.899, 16.444], [1.938, 5.369, 16.444], [4.107, 5.734, 14.63], [4.107, 5.734, 18.259], [4.138, 2.094, 18.348], [5.279, 3.855, 16.444], [4.138, 2.094, 14.541], [0.962, 3.659, 14.541], [0.962, 3.659, 18.348]], "layer": [0, 0, 0, 0, 0, 0, 0, 0, 0, 0, 0, 0, 0, 0, 0, 0, 0, 0, 0, 0, 1, 1, 1, 1, 1, 1, 1, 1, 1, 1, 1, 1, 1, 1, 1, 1, 1, 1, 1, 1]}, "structure": {"lattice_angstrom": [[6.3781, 0.0, 0.0], [0.0, 11.5751, 0.0], [0.0, 0.0, 25.92]], "symbols": ["Nb", "Te", "Te", "Nb", "Si", "Te", "Nb", "Si", "Te", "Te", "Te", "Nb", "Te", "Nb", "Te", "Te", "Te", "Nb", "Te", "Te", "Nb", "Te", "Te", "Si", "Nb", "Te", "Te", "Nb", "Si", "Te", "Te", "Nb", "Nb", "Te", "Te", "Te", "Nb", "Te", "Te", "Te"], "positions_angstrom": [[6.187, 2.178, 9.429], [5.447, 11.554, 7.606], [5.442, 11.564, 11.234], [2.998, 3.61, 9.429], [3.67, 0.867, 9.405], [5.089, 3.988, 7.554], [1.248, 11.203, 9.432], [0.481, 4.92, 9.405], [1.9, 1.799, 7.554], [5.095, 3.991, 11.282], [1.906, 1.796, 11.282], [4.24, 9.683, 9.433], [2.258, 5.809, 7.606], [4.437, 6.16, 9.432], [2.252, 5.798, 11.234], [2.209, 9.466, 11.322], [2.209, 9.462, 7.536], [1.051, 7.679, 9.433], [5.398, 7.896, 11.322], [5.398, 7.901, 7.536], [0.191, 9.397, 16.492], [4.472, 9.779, 14.638], [0.931, 0.021, 18.314], [2.708, 10.708, 16.515], [3.38, 7.965, 16.492], [1.289, 7.587, 18.366], [0.937, 0.011, 14.687], [5.13, 0.372, 16.489], [5.897, 6.655, 16.515], [4.478, 9.776, 18.366], [1.283, 7.584, 14.638], [2.138, 1.892, 16.488], [1.941, 5.415, 16.489], [4.126, 5.777, 14.687], [4.12, 5.766, 18.314], [4.169, 2.113, 18.385], [5.327, 3.896, 16.488], [4.169, 2.109, 14.599], [0.98, 3.679, 14.599], [0.98, 3.674, 18.385]], "layer": [0, 0, 0, 0, 0, 0, 0, 0, 0, 0, 0, 0, 0, 0, 0, 0, 0, 0, 0, 0, 1, 1, 1, 1, 1, 1, 1, 1, 1, 1, 1, 1, 1, 1, 1, 1, 1, 1, 1, 1]}, "run_times": ["r²SCAN+rVV10 relaxation of the lattice in the DFT code, 2 runs (40 atoms): 321 to 1,108 s each on 16 vCPUs (AMD EPYC).", "r²SCAN+rVV10 relaxation, 3 runs (20 to 40 atoms): 64 to 195 s each on 16 vCPUs (AMD EPYC).", "r²SCAN+rVV10 single points, 15 runs (40 atoms): 64 to 1,509 s each on 16 vCPUs (AMD EPYC, Intel Xeon).", "r²SCAN+rVV10 band edges, 4 runs (20 to 40 atoms): 33 to 164 s each on 16 vCPUs (AMD EPYC, Intel Xeon).", "r²SCAN spin–orbit band edges, 2 runs (20 to 40 atoms): 230 to 883 s each on 60 vCPUs (AMD EPYC).", "HSE06 band edges, 2 runs (20 to 40 atoms): 521 to 1,746 s each on 16 vCPUs (AMD EPYC)."]}